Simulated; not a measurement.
{"material": "amorphous Sc₀.₈Al₀.₂O₁.₅ on 4H-SiC", "family": "amorphous insulators on GaN and silicon carbide", "design": {"channel": "4H-SiC", "host": "Sc", "guest": "Al", "share": 0.2, "nitrogen": 0}, "what": "band alignment of amorphous Sc₀.₈Al₀.₂O₁.₅ on 4H-SiC(0001)", "method": "The line-up is the mean of 9 stacks in r²SCAN, and the insulator's edges are the median of 6 vibrating cells in dielectric-dependent PBE0. All were quenched with the learned potential PET-MAD. The channel's edges are HSE06's, with spin–orbit coupling. The code is our DFT code, but for the channel's lattice and spin–orbit shift and the permittivity, which are VASP's. The interfaces are abrupt, with no interlayer. A stack has a gap if r²SCAN gives it over 0.3 eV at its one k-point. The others are averaged in, and the barriers are unsound if they are the majority. VASP is version 6.6.1, in our patched build r9 for the channel, and our patched build r10 for the permittivity. Stacks and cells of the glass are tested by their structures, with limits of our own, and those that fail are left out of the means. A stack fails if no chain of bonds leads through its insulator, if it holds a molecule of N₂, or if it partly crystallised. A cell of the glass fails for either of the last two reasons, and also counts as partly crystallised if neighbouring cations' bond-order vectors q₆ overlap by over 0.5 on average. One with a bond between two anions is also run in r²SCAN on 2×2×2 k-points, and fails unless it has a gap of at least 0.5 eV there. Any that fail several tests are counted under only one. The method's own check against measurements was made without these tests. PET-MAD gives forces in two ways, as the gradient of its energy and by a quicker direct prediction, which needn't agree with it. The glass alone was quenched with the gradient. The stacks, and the glasses in the method's own check against measurements, were quenched with the direct forces. On average, the middles of the stacks' films are 81% as dense as the glass. The optical permittivity is from r²SCAN in VASP.", "check_against_measurements": {"summary": "Barriers for holes were compared with 18 photoemission values from three groups, mostly of simple oxides on GaN. A change of insulator within one group's values was 0.63 eV off, against 1.03 eV for predicting no change, but among the metal oxides alone it was hardly better than predicting no change. Barriers for electrons failed the same check (1.6 eV off, no better than no change), and oxynitrides, the interface's own dipole and the other properties are unchecked.", "properties": {"barrier for holes": {"bar": "missed, with an error in a change of 0.63 eV, where 0.5 was allowed and predicting no change gives 1.03", "least_change_taken_as_resolved": "0.65 eV"}}, "failed": {"barrier for electrons": "an error in a change of 1.63 eV, against a bar of 0.50 and 1.60 for predicting no change"}}, "known_limit": "Against 12 measured cases on GaN and SiC, ten of this method's conduction edges were within about 0.8 eV, as often high as low. MgO's was about 3 eV too low, and that of an oxide of Al and Ti 1.5 eV too high. So a change in the barrier for electrons between insulators was no better than predicting none.", "caveats": ["By our own rule, a cell is partly crystallised if its cations' strongest Bragg peak is over half a perfect crystal's. Glassy ones have 0.15 to 0.4 of it, and some lie between.", "The hybrid's gaps of these glasses can miss those of real films by about 2 eV either way. Silica's is 9.9 eV against a measured 8.9 (Afanas'ev and Stesmans, 2000), and MgO's barriers on GaN are 2.3 eV for holes and 0.1 for electrons, against a measured 1.2 and 2.8 (Supardan and colleagues, 2019)."], "percent_of_stacks_with_a_gap": 100.0, "channel_gap_ev": 3.137, "values": {"electron_barrier_ev": 0.767, "hole_barrier_ev": 2.231, "insulator_gap_ev": 6.136, "density_g_cm3": 3.555, "optical_permittivity": 3.908}, "standard_errors_of_sampling": {"electron_barrier_ev": 0.117, "hole_barrier_ev": 0.119, "insulator_gap_ev": 0.085, "density_g_cm3": 0.033, "optical_permittivity": 0.033}, "tests_of_the_structures": {"stacks": {"calculated": 10, "passed": 9, "partly_crystallised": 1}, "cells_of_the_glass": {"calculated": 6, "passed": 6}}, "definitions": "The barrier for holes is the channel's valence edge less the insulator's, and that for electrons is the insulator's conduction edge less the channel's. By our own rule, the glass's valence edge passes over one filled level for every 20 anions, which in oxides usually puts it 0.2 to 0.7 eV under the highest, and with nitrogen can put it further. Its conduction edge passes over up to as many empty levels that are spread over fewer than ten atoms.", "run_times": ["r²SCAN and HSE06 on the channel's crystal in our DFT code (8 atoms): 8 s on 16 vCPUs (Intel Xeon).", "melt and quench of the insulator on the channel with PET-MAD, 10 runs (280 atoms): 595 to 3,584 s each on 16 vCPUs (AMD EPYC, Intel Xeon).", "r²SCAN relaxation of the stack in our DFT code, 10 runs (376 atoms): 177 to 753 s each on 16 vCPUs (AMD EPYC, Intel Xeon).", "melt, quench and vibrations of the glass with PET-MAD, on its energy's gradient, 6 runs (110 atoms): 2,398 to 2,670 s each on 4 vCPUs (Intel Xeon).", "r²SCAN relaxation of the glass in our DFT code, 6 runs (110 atoms): 68 to 309 s each on 16 vCPUs (AMD EPYC, Intel Xeon).", "levels of the glass in our DFT code, once with HSE06 and twice with dielectric-dependent PBE0, 6 runs (110 atoms): 219 to 771 s each on 16 vCPUs (AMD EPYC, Intel Xeon)."]}